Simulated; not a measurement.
{"formula": "Mn2Rh5SnB2", "space_group": "P4/mbm", "property": "magnetic ground state among collinear orders", "method": {"name": "r²SCAN", "program": "dft", "known_error": "On metals of V to Ni other than oxides and halides in our tests, it told rightly whether a magnet has a net moment or is an antiferromagnet in 82 of 96, made strong magnets' net moments 14% too large on average, and gave moments to 13 of 22 that have no magnetic order. Its competing phases and elements may have used any of our builds. Put on one zero, their energies agreed within 0.13 meV per atom in nine of ten, but about one magnetic run in fifty ended in another state."}, "notes": ["The moments are spins alone, and a site's is that within a sphere whose radius is about 0.4 of its atom's shortest bond.", "The values with spin–orbit coupling rest on a further run, with no atom moved and the spins started along c. All the others leave it out.", "Plain r²SCAN's moments in the antiferromagnetic metals that we tested were about right where the measured ones are large, but 1 to 2 μB too high where those are about 2 μB or less. Plain r²SCAN also gives moments, small or large, to many metals that have no magnetic order."], "caution": "Some of these results are doubtful; see the notes after them.", "structure": {"cell": {"a": 9.487, "c": 2.948}, "sites": [["Mn", "4g", 0.1761, 0.6761, 0], ["Rh", "2c", 0, 0.5, 0.5], ["Rh", "8j", 0.0722, 0.222, 0.5], ["Sn", "2a", 0, 0, 0], ["B", "4g", 0.3775, 0.8775, 0]], "relaxed_in": "r²SCAN", "starting_structure": "a calculated one from the Alexandria database"}, "values": {"magnetic_order": "antiferromagnetic", "kind_of_order_is_decided_in_this_method": true, "net_moment_μB_per_formula_unit": 0.0, "site_moments_μB": {"Mn": [4.22, -4.22]}, "with_spin_orbit": {"sizes_of_spin_moments_μB": {"Mn": 4.22}}, "without_it_on_the_same_k_points": {"sizes_of_spin_moments_μB": {"Mn": 4.22}}, "list_of_orders": [{"order": "the ground state's order (spins opposed in all of the Mn–Mn pairs at 2.96 Å, none at 4.71 Å, none at 4.94 Å and none at 6.99 Å)", "energy_meV_per_magnetic_atom": -45}, {"order": "spins opposed in all of the Mn–Mn pairs at 2.96 Å, none at 4.71 Å, half at 4.94 Å and all at 6.99 Å", "energy_meV_per_magnetic_atom": -16.0}, {"order": "spins opposed in all of the Mn–Mn pairs at 2.96 Å, all at 4.71 Å, half at 4.94 Å and none at 6.99 Å", "energy_meV_per_magnetic_atom": -6.3}, {"order": "spins opposed in all of the Mn–Mn pairs at 2.96 Å, all at 4.71 Å, half at 4.94 Å and all at 6.99 Å", "energy_meV_per_magnetic_atom": -2.9}, {"order": "parallel spins", "energy_meV_per_magnetic_atom": 0}]}, "ground_state": {"method": "r²SCAN", "program": "dft", "energy_above_hull_meV_per_atom": 0}, "notes_on_the_results": {"notes": ["By their coarse meshes of k-points, the list's energies can be several meV off.", "Spins are opposed in all of the Mn–Mn pairs at 2.95 Å. The spins form alternating (001) layers, 2.9 Å apart.", "This is the lowest state found from 12 collinear starts. The list's distances and energies, per Mn, are from rougher runs with fewer k-points, on the structure relaxed from parallel spins. With the two compared states relaxed and with the full k-points, this state lies 49 meV per Mn below parallel spins. The list leaves out further states, from −2.6 up."]}}